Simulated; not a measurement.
{"formula": "VMn4Zn10", "space_group": "C2/m", "property": "relaxed structure and formation energy", "method": {"name": "r²SCAN", "program": "dft", "known_error": "On magnetic metals in our tests, it missed measured formation enthalpies by 0.08 eV per atom and volumes by 2% on average. Its competing phases and elements may have used any of our builds. Put on one zero, their energies agreed within 0.13 meV per atom in nine of ten, but about one magnetic run in fifty ended in another state."}, "notes": ["A learned potential took the relaxation's first steps, and DFT finished it. No distortion of lower symmetry was looked for, except any that an order of spins or orbitals brings, so the crystal may be unstable against one.", "The hull is built from a list of measured and predicted phases of these elements, in the same method. Most of those were relaxed by a learned potential and then loosely by DFT, which in a few left the potential's cell as it was.", "In our tests the cohesive energies of 22 transition metals missed by 0.4 eV per atom on average, and a compound carries its elements' errors in proportion.", "The states at the Fermi level are averaged over about 0.1 eV.", "A label such as Mn1 counts that element's sites, in the structure's order.", "The formation energy is relative to bcc V, antiferromagnetic δ-Mn (lower in r²SCAN than its usual form) and hcp Zn.", "Our list of phases has no other structure of this formula, so none was compared.", "r²SCAN can give a metal moments that are too large, or that the real one lacks, and can choose the wrong order."], "caution": "Some of these results are doubtful; see the notes after them.", "structure": {"cell": {"a": 11.773, "b": 7.363, "c": 5.048, "beta": 101.77}, "sites": [["V", "2a", 0, 0, 0], ["Mn", "4i", 0.195, 0, 0.7984], ["Mn", "4i", 0.4002, 0, 0.5988], ["Zn", "4h", 0, 0.1692, 0.5], ["Zn", "8j", 0.0988, 0.3346, 0.9035], ["Zn", "8j", 0.201, 0.1671, 0.3009]], "relaxed_in": "r²SCAN", "before_relaxation": {"source": "a calculated one from the Alexandria database", "space_group": "C2/m", "cell": {"a": 11.717, "b": 7.385, "c": 5.042, "beta": 101.27}, "sites": [["V", "2a", 0, 0, 0], ["Mn", "4i", 0.1933, 0, 0.802], ["Mn", "4i", 0.4016, 0, 0.606], ["Zn", "4h", 0, 0.1698, 0.5], ["Zn", "8j", 0.1017, 0.3343, 0.9008], ["Zn", "8j", 0.2019, 0.1664, 0.3006]]}}, "values": {"formation_energy_eV_per_atom": -0.107, "energy_above_hull_meV_per_atom": 20, "cohesive_energy_eV_per_atom": 2.26, "band_gap_eV": 0.0, "states_at_fermi_level_per_eV_per_atom": 0.31, "unenhanced_sommerfeld_coefficient_mJ_per_K2_per_mol_of_atoms": 0.73, "density_g_per_cm3": 7.17, "volume_Å3_per_atom": 14.28, "magnetic_order": "antiferromagnetic", "kind_of_order_is_decided_in_this_method": true, "net_moment_μB_per_formula_unit": 0.0, "dimensions_of_bonding": 3, "is_polar": false, "nearest_neighbours_Å": {"Zn–Zn": 2.43, "V–Mn": 2.69, "Mn–Mn": 2.73}, "neighbours": {"V": "2 Mn at 2.69 Å and 12 Zn (8 at 2.81 and 4 at 2.82 Å)", "Mn1": "1 V at 2.69 Å, 12 Zn at 2.77 to 2.85 Å and 1 Mn at 2.80 Å", "Mn2": "2 Mn at 2.73 and 2.80 Å and 12 Zn (4 at 2.79, 4 at 2.80 and 4 at 2.82 Å)", "Zn1": "5 Zn (2 at 2.45, 1 at 2.49 and 2 at 2.75 Å), 4 Mn (2 at 2.77 and 2 at 2.79 Å) and 2 V at 2.81 Å", "Zn2": "5 Zn at 2.44 to 2.76 Å, 5 Mn at 2.79 to 2.85 Å and 1 V at 2.81 Å", "Zn3": "5 Zn at 2.43 to 2.76 Å, 5 Mn at 2.80 to 2.83 Å and 1 V at 2.82 Å"}, "lowest_mixture_of_other_formulas": [{"formula": "MnZn3", "space_group": "Pm-3m", "share_of_atoms": 0.733, "formation_energy_eV_per_atom": -0.101, "structure_is_from": "the Materials Project"}, {"formula": "VMn2Zn", "space_group": "P4/mmm", "share_of_atoms": 0.167, "formation_energy_eV_per_atom": -0.254, "structure_is_from": "our own calculations"}, {"formula": "VZn3", "space_group": "Pm-3m", "share_of_atoms": 0.1, "formation_energy_eV_per_atom": -0.106, "structure_is_from": "the Materials Project"}], "energy_above_that_mixture_meV_per_atom": 20}, "notes_on_the_results": {"notes": ["A non-collinear magnetic order, of which none was calculated, is likely to be lower."]}, "run_times": {"relaxation_and_ground_state": ["The learned potential PET-OMat, first guess at the structure, which DFT may not use (15 atoms): 12 s on 4 vCPUs (Intel Xeon).", "r²SCAN single point (15 atoms, 45 k-points, spin-polarised): 37 s on 4 vCPUs (Intel Xeon).", "r²SCAN single point, 38 runs (spin-polarised): from 7 s (15 atoms, 243 k-points, light settings) to 2.0 min (30 atoms, 256 k-points) on 16 vCPUs, summing to 23 min.", "r²SCAN relaxation, 5 runs (spin-polarised): from 27 s (30 atoms, 100 k-points, 5 steps) to 2.0 min (30 atoms, 96 k-points, 5 steps) on 16 vCPUs, summing to 5.6 min.", "r²SCAN single point with band energies (30 atoms, 256 k-points, bands at 180 k-points, spin-polarised): 2.7 min on 16 vCPUs (Intel Xeon).", "Together these used 8.5 vCPU-hours."]}}